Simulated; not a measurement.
{"formula": "EuAgScS3", "space_group": "C2/m", "property": "magnetic ground state among collinear orders", "method": {"name": "r²SCAN", "program": "dft", "known_error": "On compounds whose moments are Eu's in our tests, it told rightly whether a magnet has a net moment or is an antiferromagnet in 40 of 65, gave a net moment to 25 of the 51 antiferromagnets, and gave moments to all 6 that have no magnetic order. Its competing phases and elements may have used any of our builds. Put on one zero, their energies agreed within 0.13 meV per atom in nine of ten, but about one magnetic run in fifty ended in another state."}, "notes": ["The moments are spins alone, and a site's is that within a sphere whose radius is about 0.4 of its atom's shortest bond.", "A label such as S1 counts that element's sites, in the structure's order.", "r²SCAN can make the volume of a compound of divalent Eu 5% too small.", "r²SCAN can choose the wrong magnetic order in a metal."], "caution": "Some of these results are doubtful; see the notes after them.", "structure": {"cell": {"a": 16.751, "b": 3.811, "c": 8.156, "beta": 103.13}, "sites": [["Ag", "4i", 0.024, 0, 0.7134], ["Eu", "4i", 0.3649, 0, 0.9263], ["Sc", "4i", 0.3329, 0, 0.4134], ["S", "2a", 0, 0, 0], ["S", "2d", 0, 0.5, 0.5], ["S", "4i", 0.1741, 0, 0.3683], ["S", "4i", 0.1832, 0, 0.8145]], "relaxed_in": "r²SCAN", "starting_structure": "a calculated one from the Open Quantum Materials Database"}, "values": {"magnetic_order": "antiferromagnetic", "kind_of_order_is_decided_in_this_method": false, "net_moment_μB_per_formula_unit": 0.0, "site_moments_μB": {"Eu": [6.77, -6.77], "S1": [0.05, -0.05]}, "list_of_orders": [{"order": "the ground state's order (spins opposed in none of the Eu–Eu pairs at 4.41 Å, all at 4.69 Å, none at 5.83 Å and all at 7.39 Å)", "energy_meV_per_magnetic_atom": -0.8}, {"order": "spins opposed in none of the Eu–Eu pairs at 4.41 Å, none at 4.69 Å, none at 5.83 Å and all at 7.39 Å", "energy_meV_per_magnetic_atom": -0.7}, {"order": "spins opposed in none of the Eu–Eu pairs at 4.41 Å, all at 4.69 Å, none at 5.83 Å and none at 7.39 Å", "energy_meV_per_magnetic_atom": -0.4}, {"order": "parallel spins", "energy_meV_per_magnetic_atom": 0}, {"order": "spins opposed in all of the Eu–Eu pairs at 4.41 Å, none at 4.69 Å, all at 5.83 Å and all at 7.39 Å", "energy_meV_per_magnetic_atom": 2.0}]}, "ground_state": {"method": "r²SCAN", "program": "dft", "energy_above_hull_meV_per_atom": 51}, "notes_on_the_results": {"notes": ["By their coarse meshes of k-points, the list's energies can be several meV off.", "The magnetic order is undecided, since the lowest states are too close to rank with confidence. One of them has a net moment of 7.0 μB per formula unit, and the values are for another. Spins are parallel out to 4.41 Å, and opposed in all of the Eu–Eu pairs at 4.69 Å and in none at 5.83 Å. The spins form (100) layers 3.8 to 4.4 Å apart, two up and two down. The pairs that S bridges at over 140° are Eu–S–Eu at 5.83 Å (180°), all parallel.", "This is the lowest state found from ten collinear starts. The list's distances and energies, per Eu, are from rougher runs with fewer k-points, on the structure relaxed from parallel spins. With the full k-points, and relaxed only where that promised a gain, this state lies 1.1 meV per Eu below parallel spins. Relaxing this order promised next to no gain, so its structure is the one to which the parallel start relaxed. The list leaves out further states, from +2.1 up.", "r²SCAN puts europium's filled 4f states too high, which often closes a gap. In that functional the crystal's electrons nearly fill whole bands, so the real one may well be a semiconductor."]}}